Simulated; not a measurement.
{"formula": "Ba5SrO6", "space_group": "C2/m", "property": "point defect", "of": {"defect": "F on O's site", "site": ["O", "8j", 0.2415, 0.3398, 0.7439]}, "method": {"name": "r²SCAN supercell at one k-point, searched from several starting structures in PBEsol, relaxed in VASP, given its energies by single points in our DFT code, corrected for its size, and set against HSE06's band edges", "program": "VASP 6.6.1 for the supercells' structures, with our DFT code for their energies, our DFT code for the band edges and the permittivity, and pydefect 0.10.1 for the correction", "known_error": "Twenty donors' levels were 0.15 eV from measured ones on average, but the seven deeper than 0.1 eV were 0.4 off and the worst 1.4; formation energies were 0.5 eV off for Schottky and Frenkel pairs, nearly all in halides, and a like calculation of neutral oxygen vacancies was 0.8 eV off. All those tests but the oxygen vacancies' had VASP's energies for the supercells, and not our DFT code's. The cells weren't relaxed again in our DFT code, which would usually change the energies only slightly."}, "notes": ["Charges from +1 to −1 were calculated, in a supercell of 48 atoms whose images lie 10.3 Å apart. There, at one mean-value k-point, away from Γ, VASP relaxed eleven defect structures with PBEsol, and then, with r²SCAN, the best at each charge that the defect held. A relaxation stops, often at its first step in the second functional, once it is predicted to gain under 4 meV more in the first or 8 meV in the second, and that gain is counted. One that runs out of steps may have up to 50 meV left. The size correction (after Kumagai and Oba) uses a static permittivity of 47 to 50 by axis. Of two sites it is on the one that is lowest at a charge of +1, by 0.04 eV in PBEsol. Its other charges were started only there, and on another site its levels may differ.", "The remaining notes are on the crystal's structure and ground state.", "The gap in r²SCAN is typically 20 to 30% too narrow, by our tests."], "caution": "Some of these results are doubtful; see the notes after them.", "values": {"host_band_gap_eV": 3.48, "stable_charges": [1, 0], "further_charges_may_be_stable": true, "transition_levels": [{"charges": "+1/0", "above_valence_band_eV": 3.48, "below_conduction_band_eV": 0.0, "kind": "shallow donor"}], "formation_energy_with_fermi_level_at_valence_band_top_eV": {"+1": -3.17, "0": 0.31}, "formation_energy_with_fermi_level_in_mid_gap_eV": -1.43, "growth_for_these_energies": {"favours_the_defect": "most", "chemical_potentials_from_elements_at_0_K_eV": {"F": -6.25, "O": -5.46}, "in_equilibrium_with": ["the phases into which the crystal would decompose, in its place", "solid BaO from the Materials Project", "solid BaF₂ from the Materials Project", "solid Ba₂O from our own calculations"]}}, "structure": {"cell": {"a": 6.717, "b": 11.636, "c": 6.706, "beta": 109.49}, "sites": [["Ba", "2a", 0, 0, 0], ["Ba", "4g", 0, 0.3355, 0], ["Ba", "4h", 0, 0.1672, 0.5], ["Sr", "2d", 0, 0.5, 0.5], ["O", "4i", 0.2611, 0, 0.7452], ["O", "8j", 0.2415, 0.3398, 0.7439]], "relaxed_in": "r²SCAN", "starting_structure": "a calculated one from the Alexandria database"}, "ground_state": {"method": "r²SCAN", "program": "our DFT code", "energy_above_hull_meV_per_atom": 13, "magnetic_order": "none"}, "notes_on_the_results": {"notes": ["Aligned by the mean electrostatic potential, HSE06's valence-band top lies 0.73 eV below r²SCAN's, and its conduction-band bottom 0.30 eV above r²SCAN's, whose gap is 2.45 eV with the supercell's settings. Unless it is said below, a deep level stays put while those edges move, so its depth changes by that edge's shift.", "The formation energies and levels are from single points in our DFT code with r²SCAN, at the same k-point, on the structures that VASP relaxed: the perfect cell's and the defect's at a charge of +1. The elements' energies are our DFT code's too, as the chemical potentials are. The structures, the spins, the orbitals that decide which states count and the band masses are VASP's. So are r²SCAN's own gap and band edges above.", "The level (+1/0) is shallow: no deeper state of its electron was found by a search that began in PBEsol, and a hydrogen-like model with a calculated band mass of 0.48 free-electron masses binds it by under 0.01 eV.", "At a charge of +1, it has 1 Sr at 2.71 Å and 5 Ba at 2.83 to 2.98 Å, where O had 1 Sr at 2.65 Å and 5 Ba at 2.73 to 2.85 Å.", "These energies put the crystal 13 meV per atom above its competing phases of other formulas, which is within the functional's error, so it is taken as level with them, which narrows the chemical potentials' range or fixes them.", "At a charge of −1 the extra electrons spread widely from each of the search's usual starting structures that settled in PBEsol, whose conduction band lies too low. So four distorted starting structures were relaxed again at a k-point where that band lies 0.42 eV higher. None gave a settled structure with those electrons localised in the gap. A DX centre isn't ruled out.", "F₂ and O₂ are taken as no richer than at 1000 K and 1 bar, and all else is at 0 K. With the Fermi level less than 3.17 eV above the valence-band top its energy is below zero, so it would form until it had pushed the Fermi level back.", "Only the nearest neighbours are listed, so longer bonds may be left out. HSE06 often makes so wide a gap too narrow, by a few tenths of an eV or, in the widest, by over 2 eV, so levels may lie further from one edge or both than is given, and one just inside the true gap may be missed. The edges' error also passes into the formation energies of charged states, and of those with a shallow or localised carrier."]}, "run_times": {"this_property": ["Our DFT code, r²SCAN single point, 3 runs: from 8 s (12 atoms, 36 k-points) to 22 s (48 atoms, 1 k-point, charged cell) on 4 vCPUs (Intel Xeon), summing to 51 s.", "Our DFT code, HSE06 single point with band energies (12 atoms, 36 k-points, bands at 1 k-point): 40 s on 16 vCPUs (AMD EPYC).", "Our DFT code, r²SCAN single point with band energies (12 atoms, 100 k-points, bands at 4 k-points): 15 s on 4 vCPUs (Intel Xeon Platinum 8124M).", "Our DFT code, r²SCAN DFPT Γ-point phonons, permittivity and Born charges with their ground state (12 atoms, 4×4×4 k-mesh, further k-points of its own for the field's response): 95 s on 4 vCPUs (Intel Xeon 6975P-C).", "pydefect, finite-size charge corrections, 10 runs: 2 to 3 s each on 4 vCPUs (AMD EPYC), summing to 23 s.", "Its runs, timed or not, include those on the perfect crystal, and any on an element, but not those behind its hull of competing phases."]}}